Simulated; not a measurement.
{"step": "Al(CH3CH(CH2)CH3)I* → AlI* + CH3CH(CH2)CH3*", "abbreviations": {"CH3CH(CH2)CH3": "isobutyl, C4H9"}, "face": "Al₃Sc(111)", "about": "Part of a network of reactions for the thermal atomic layer deposition of Al3Sc on itself. The slab was cut from the crystal at rev-vdW-DF2's lattice (a = 4.094 Å), and is 7.3 Å thick, with its lowest 50% of atoms held and Al and Sc outermost. In rev-vdW-DF2 it had the lowest surface energy of 9 endings of 5 low-index faces that aren't polar, each in its smallest cell, at chemical potentials midway between those of the film's equilibria with its two neighbouring solids. In rev-vdW-DF2's tests of this slab with Cl, CO and an adatom, a finer k-mesh than the energies' moved an energy of adsorption by up to 0.03 eV (2.3%), a wider cell (where the site was the same) by 0.04 eV (2.8%), and more held layers by 0.11 eV (7.6%), where the percentages are of those energies' mean size.", "method": "Plane-wave PAW DFT in our DFT code. rev-vdW-DF2 made the structures and vibrations, from starts that learned potentials proposed, and r²SCAN+rVV10, optB88-vdW and RPBE are single points on those structures. optB88-vdW is close kin to rev-vdW-DF2, so their agreement shows little, and RPBE has no dispersion, so it binds large fragments too weakly. A star marks what is adsorbed. Each fragment is alone in its cell on a clean face, where a film that grows is crowded and rough. Energies are electronic, with no zero-point energy unless they say so. The slab is Al48Sc16, with its lowest 32 atoms held, in a cell of 1.16 nm² by 27.5 Å, with a dipole correction. Its k-mesh is 2×2 shifted for structures and 3×3 shifted for energies, which are extrapolated from a Gaussian smearing of 0.2 eV. Each energy had a search for lower electronic states. rev-vdW-DF2's also tested for a magnet, and the other methods have spin only where it found one. Wavenumbers are with the slab held still, so by the reduced mass the stretch of a bond to one of its atoms is too low, by up to about half where that atom is much the lighter. Reactants and products are each at their lowest found, and apart, from runs that aren't among those timed here. Atoms count as bonded within 1.22 times the sum of their covalent radii plus 0.1 Å, and hollows of different stacking aren't told apart.", "search": "The learned potential PET-MAD began 18 scans and 40 guesses with the bonds half made, and refined the lowest, which it also tried at 24 other places. Another learned potential climbed from 32 copies of the lowest tops. DFT tried 4 of the lowest paths, and a lower one may exist. Moves between sites and conformers are taken to be faster than the step. One calculator jumped between all these structures, which is the likely cause of any warning on its trajectory's energy.", "known_errors": ["Against 15 barriers of small molecules on Ru, Rh, Ir and NiAl, derived from measurements (three are those of functionals that match molecular beams, one of them RPBE), the mean absolute error was 0.41 eV (46% of the mean size) in rev-vdW-DF2, 0.50 (55%) in r²SCAN+rVV10, 0.35 (39%) in optB88-vdW and 0.16 (18%) in RPBE. On average rev-vdW-DF2 put the 7 from the gas 0.56 eV (77%) too low, the 5 splittings on the surface 0.29 eV (31%) too low and the 3 recombinations 0.28 eV (22%) too high. In rev-vdW-DF2, 29 differences between them of over 0.2 eV (0.87 on average) were 58% off, and 86% had the right sign. So rev-vdW-DF2 missed our pass mark (0.2 eV and 25%, with differences under 50% off and 85% right in sign). RPBE met it. Trends between faces are barely tested. No measured case had a halogen, a precursor or a large ligand, or was on Mo or a silicide.", "In all 26 whole reactions that were checked against tabulated enthalpies (of metal halides, carbonyls and RuO₄), all four methods put the way from the gaseous precursor to the film too far uphill, by a mean 1.6 to 1.9 eV a molecule (47% to 57% of the mean size). Their spread doesn't show this error, and how it's shared among the steps is unknown.", "A random 162 steps were searched again on PET-MAD alone, about three times as hard and from another seed. In rev-vdW-DF2 its top was over 0.1 eV lower (about 14% of a typical barrier) in 24, and that much higher in 11. Only 10 of the lower ones were converged saddles that lead to the products, and those were at most 0.5 eV lower.", "As a test of the program alone, VASP made r²SCAN+rVV10 single points on the same structures for 1099 steps of smaller fragments without spin. Its barriers differed from our DFT code's by a mean 0.004 eV (0.6% of their mean size), and by at most 0.03."], "outcome": "The top is a saddle that was converged on DFT's forces, with a negative curvature along its mode. DFT relaxations from its two sides gave the structures before and after it. Those could stop at 0.05 eV/Å, so either may be a shelf and no true minimum.", "top_above_the_reactants_eV": {"rev-vdW-DF2": 1.24, "r²SCAN+rVV10": 1.28, "optB88-vdW": 1.24, "RPBE": 1.24, "range": "0.04 eV, 3% of their mean size (0.04 eV without RPBE)"}, "reaction_energy_eV": {"rev-vdW-DF2": 0.46, "r²SCAN+rVV10": 0.36, "optB88-vdW": 0.51, "RPBE": 0.42, "range": "0.15 eV, 34% of their mean size (0.15 eV without RPBE)", "signs": "agree"}, "rates": {"about": "By transition-state theory, at kT/h over the highest in free energy of the top and the two sides, with no tunnelling, diffusion or count of equivalent paths. Where two fragments meet, a constant is per site, and is to be multiplied by both coverages. The adsorbate's atoms vibrate harmonically on a rigid slab, with imaginary modes and those under 50 cm⁻¹ raised to that, which understates the entropy of what is loosely bound.", "°C": [200, 300, 400], "forward": {"rev-vdW-DF2_zero_point_change_to_the_top_eV": -0.03, "rev-vdW-DF2_prefactor_over_the_top_at_300_°C_per_s": "3.8e+12", "log10_rate_constant_per_s": {"rev-vdW-DF2": [-0.3, 2.0, 3.6], "r²SCAN+rVV10": [-0.7, 1.6, 3.3], "optB88-vdW": [-0.3, 1.9, 3.5], "RPBE": [-0.3, 2.0, 3.6], "range": [0.4, 0.4, 0.3], "range_without_RPBE": [0.4, 0.4, 0.3]}}, "backward": {"rev-vdW-DF2_zero_point_change_to_the_top_eV": -0.03, "rev-vdW-DF2_prefactor_over_the_top_at_300_°C_per_s": "5.6e+12", "log10_rate_constant_per_s": {"rev-vdW-DF2": [4.7, 6.2, 7.2], "r²SCAN+rVV10": [3.2, 4.9, 6.1], "optB88-vdW": [5.1, 6.5, 7.4], "RPBE": [4.2, 5.7, 6.8], "range": [1.9, 1.6, 1.3], "range_without_RPBE": [1.9, 1.6, 1.3]}}}, "in_rev-vdW-DF2": {"apart": {"Al(CH3CH(CH2)CH3)I*": "Al to 2 Al and 1 Sc; I to 1 Sc", "AlI*": "Al to 3 Al", "CH3CH(CH2)CH3*": "C to 1 Al and 1 Sc; C to 1 Sc; H to 1 Sc"}, "along_the_path": {"before": {"eV_against_the_top_on_the_structures_mesh": -1.24, "parting_Al1–C2_Å": 2.0, "bonded": "Al to 2 Al and 1 Sc; I to 1 Sc"}, "top": {"eV_against_the_top_on_the_structures_mesh": 0.0, "parting_Al1–C2_Å": 2.63, "bonded": "Al to 3 Al and 1 Sc; C to 1 Al; H to 1 Sc"}, "after": {"eV_against_the_top_on_the_structures_mesh": -0.4, "parting_Al1–C2_Å": 4.76, "bonded": "Al to 2 Al and 1 Sc; C to 1 Al and 1 Sc; H to 1 Sc"}}, "at_the_top": {"bonds_to_the_slab_Å": {"Al1–Al(s)": [2.56, 2.63, 2.99], "Al1–Sc(s)": [3.08], "C2–Al(s)": [2.18], "H4–Sc(s)": [2.24]}, "own_bonds_Å": {"C2–C5": 1.55, "C5–C7": 1.53, "C5–C11": 1.53, "Al1–I15": 2.54}, "bader_charge_e": -1.04, "bader_charges_e": {"Al1": 0.47, "C2": -0.67, "C5": 0.07, "C7": 0.01, "C11": 0.02, "I15": -0.7}, "work_function_eV": {"clean": 4.43, "with_it": 4.42}, "d_band_centre_of_the_bonded_atoms_when_clean_eV": 1.95, "largest_move_of_a_slab_atom_Å": 0.32, "wavenumbers_cm-1": "83i 18 26 44 56 76 98 139 152 171 212 226 274 357 369 387 491 564 792 894 913 938 997 1052 1139 1168 1191 1293 1297 1340 1346 1366 1422 1434 1445 1447 2704 2737 2867 2913 2927 2977 2994 3001 3009", "structure_Å": "Al1 0.00 0.00 1.80; C2 -1.60 2.07 2.09; H3 -0.79 1.68 2.75; H4 -1.20 3.12 1.97; C5 -2.84 2.15 3.01; H6 -3.69 2.50 2.41; C7 -3.19 0.79 3.60; H8 -2.39 0.41 4.24; H9 -4.11 0.85 4.20; H10 -3.37 0.04 2.80; C11 -2.61 3.19 4.12; H12 -2.40 4.18 3.70; H13 -1.75 2.90 4.76; H14 -3.49 3.27 4.77; I15 0.84 -0.40 4.17; Sc(s) 2.07 -1.21 -0.13; Al(s) -0.88 -1.43 -0.13; Al(s) -2.20 1.21 0.18; Al(s) 0.89 1.41 -0.23; Sc(s) -0.79 3.74 -0.15"}}, "run_times": ["a search for a fragment's poses with the learned potential PET-MAD (79 atoms): 951 s on 16 vCPUs (Intel Xeon).", "a search for a step's saddles with the learned potential PET-MAD (79 atoms): 1,298 s on 16 vCPUs (AMD EPYC).", "rev-vdW-DF2 search for a saddle and its ends in our DFT code, with the learned potential PET-MAD choosing the steps, 2 runs (79 atoms): 467 to 1,073 s each on 16 vCPUs (AMD EPYC).", "rev-vdW-DF2 relaxation of a slab in our DFT code (64 atoms): 17 s on 16 vCPUs (AMD EPYC).", "rev-vdW-DF2 single point on a slab in our DFT code, with a search for lower electronic states, 3 runs (64 to 79 atoms): 16 to 281 s each on 16 vCPUs (AMD EPYC, Intel Xeon).", "r²SCAN+rVV10 single point on a slab in our DFT code, with a search for lower electronic states, 2 runs (64 to 79 atoms): 82 to 87 s each on 16 vCPUs (AMD EPYC).", "optB88-vdW single point on a slab in our DFT code, with a search for lower electronic states, 2 runs (64 to 79 atoms): 23 to 68 s each on 16 vCPUs (AMD EPYC, Intel Xeon).", "RPBE single point on a slab in our DFT code, with a search for lower electronic states, 2 runs (64 to 79 atoms): 19 to 39 s each on 16 vCPUs (AMD EPYC, Intel Xeon).", "searches for saddles and their ends with a learned potential, and not DFT (79 atoms): 37 s on one shared H100.", "rev-vdW-DF2 force constants of an adsorbate by finite differences in our DFT code, 3 runs (79 atoms): 298 to 488 s each on 16 vCPUs (AMD EPYC, Intel Xeon)."]}